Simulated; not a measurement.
{"formula": "Ni3IrGe4", "space_group": "Pm", "property": "relaxed structure and formation energy", "method": {"name": "r²SCAN", "program": "dft", "known_error": "On alloys and other crystals with few anions or none in our tests, it missed measured formation enthalpies by 0.05 eV per atom and volumes by 1.5% on average. Its competing phases and elements may have used any of our builds. Put on one zero, their energies agreed within 0.13 meV per atom in nine of ten, but about one magnetic run in fifty ended in another state."}, "notes": ["A learned potential took the relaxation's first steps, and DFT finished it. No distortion of lower symmetry was looked for, except any that an order of spins or orbitals brings, so the crystal may be unstable against one.", "The values with spin–orbit coupling rest on a further run, with no atom moved. All the others leave it out.", "The hull is built from a list of measured and predicted phases of these elements, in the same method. Most of those were relaxed by a learned potential and then loosely by DFT, which in a few left the potential's cell as it was.", "In our tests the cohesive energies of 22 transition metals missed by 0.4 eV per atom on average, and a compound carries its elements' errors in proportion.", "The states at the Fermi level are averaged over about 0.1 eV.", "A label such as Ni1 counts that element's sites, in the structure's order.", "The formation energy is relative to ferromagnetic fcc Ni, fcc Ir and diamond Ge.", "Our list of phases has no other structure of this formula, so none was compared."], "values": {"formation_energy_eV_per_atom": -0.293, "energy_above_hull_meV_per_atom": 8, "cohesive_energy_eV_per_atom": 4.87, "band_gap_eV": 0.0, "states_at_fermi_level_per_eV_per_atom": 0.28, "unenhanced_sommerfeld_coefficient_mJ_per_K2_per_mol_of_atoms": 0.65, "density_g_per_cm3": 9.82, "volume_Å3_per_atom": 13.93, "magnetic_order": "none", "formation_energy_with_spin_orbit_eV_per_atom": -0.287, "band_gap_with_spin_orbit_eV": 0.0, "states_at_fermi_level_with_spin_orbit_per_eV_per_atom": 0.28, "dimensions_of_bonding": 3, "is_polar": true, "nearest_neighbours_Å": {"Ni–Ge": 2.32, "Ir–Ge": 2.4}, "neighbours": {"Ni1": "6 Ge (1 at 2.37, 2 at 2.40 and 3 at 2.48 Å), 2 Ni at 2.72 and 2.78 Å and 2 Ir at 2.90 Å", "Ni2": "6 Ge at 2.32 to 2.47 Å and 4 Ni (1 at 2.72, 1 at 2.78 and 2 at 2.91 Å)", "Ni3": "6 Ge at 2.36 to 2.60 Å, 2 Ir at 2.76 and 2.77 Å and 2 Ni at 2.91 Å", "Ir": "6 Ge at 2.40 to 2.57 Å and 4 Ni (1 at 2.76, 1 at 2.77 and 2 at 2.90 Å)", "Ge1": "4 Ni (1 at 2.37, 2 at 2.43 and 1 at 2.47 Å), 2 Ir at 2.51 Å and 2 Ge at 2.84 Å", "Ge2": "4 Ni (1 at 2.32 and 3 at 2.48 Å) and 2 Ir at 2.47 Å", "Ge3": "5 Ni (1 at 2.36, 2 at 2.40 and 2 at 2.46 Å) and 1 Ir at 2.57 Å", "Ge4": "5 Ni (2 at 2.38, 2 at 2.48 and 1 at 2.60 Å), 1 Ir at 2.40 Å and 2 Ge at 2.84 Å"}, "shortest_distances_of_other_pairs_Å": {"Ir–Ir": 3.48}, "lowest_mixture_of_other_formulas": [{"formula": "NiGe", "space_group": "Pnma", "share_of_atoms": 0.5, "formation_energy_eV_per_atom": -0.263, "structure_is_from": "the Materials Project"}, {"formula": "NiIrGe2", "space_group": "Pmn2_1", "share_of_atoms": 0.5, "formation_energy_eV_per_atom": -0.338, "structure_is_from": "OQMD"}], "energy_above_that_mixture_meV_per_atom": 8}, "structure": {"cell": {"a": 5.359, "b": 3.478, "c": 5.978, "beta": 90.04}, "sites": [["Ni", "1a", 0, 0, 0], ["Ni", "1a", 0.4941, 0, 0.1056], ["Ni", "1b", 0.5046, 0.5, 0.4965], ["Ir", "1b", 0.0031, 0.5, 0.6108], ["Ge", "1a", 0.3173, 0, 0.724], ["Ge", "1a", 0.8056, 0, 0.3761], ["Ge", "1b", 0.1933, 0.5, 0.2166], ["Ge", "1b", 0.6899, 0.5, 0.898]], "relaxed_in": "r²SCAN", "before_relaxation": {"source": "a calculated one from the Open Quantum Materials Database", "space_group": "Pm", "cell": {"a": 5.464, "b": 3.481, "c": 6.037, "beta": 90.01}, "sites": [["Ni", "1a", 0, 0, 0], ["Ni", "1a", 0.4938, 0, 0.1086], ["Ni", "1b", 0.5053, 0.5, 0.4939], ["Ir", "1b", 0.0036, 0.5, 0.6134], ["Ge", "1a", 0.3176, 0, 0.7246], ["Ge", "1a", 0.8061, 0, 0.3761], ["Ge", "1b", 0.1926, 0.5, 0.2185], ["Ge", "1b", 0.6911, 0.5, 0.8986]]}}, "notes_on_the_results": {"notes": ["The relaxed crystal is itself among the listed phases, one from OQMD.", "No lower state came from starting with parallel spins."]}, "run_times": {"relaxation_and_ground_state": ["The learned potential PET-OMat, first guess at the structure, which DFT may not use (8 atoms): 11 s on 4 vCPUs (AMD EPYC).", "r²SCAN single point, 5 runs (8 atoms): from 11 s (90 k-points, spin-polarised) to 28 s (792 k-points) on 4 vCPUs, summing to 99 s.", "r²SCAN relaxation, 2 runs (8 atoms): 8 s (336 k-points, 6 steps) and 19 s (792 k-points, 5 steps) on 16 vCPUs (AMD EPYC).", "r²SCAN single point with band energies (8 atoms, 400 k-points, bands at 496 k-points): 35 s on 4 vCPUs (AMD EPYC 9R45).", "r²SCAN single point with density of states (8 atoms, 180 k-points, 1,440-point k-mesh for the density of states): 32 s on 4 vCPUs (Intel Xeon 6975P-C).", "r²SCAN+SOC single point with density of states (8 atoms, 180 k-points, 1,440-point k-mesh for the density of states): 60 s on 16 vCPUs (Intel Xeon Platinum 8259CL).", "Together these used 35 vCPU-minutes."]}}